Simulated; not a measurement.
{"formula": "Cu6IrO8Br", "space_group": "Fm-3m", "property": "effective masses", "method": {"name": "r²SCAN without spin–orbit coupling or phonons, as the bare bands' conductivity masses, averaged over each edge's carriers at 300 K", "program": "The DFT code and BoltzTraP2 26.3.1"}, "notes": ["The distance to the next band is the least at one k-point, among the states within 0.1 eV of the edge.", "The masses are averaged over magnetic domains.", "Spin–orbit coupling on its heavy atoms can change the masses markedly.", "The moments are held in their order, which a real crystal may have lost at 300 K. Another order, even of nearly the same energy, can halve or double a heavy mass.", "The remaining notes are on the crystal's structure and ground state.", "r²SCAN can choose the wrong magnetic order, or give one to a crystal that really has none."], "caution": "Some of these results are doubtful; see the notes after them.", "structure": {"cell": {"a": 9.066}, "sites": [["Cu", "24d", 0, 0.25, 0.25], ["Ir", "4a", 0, 0, 0], ["O", "32f", 0.1351, 0.1351, 0.1351], ["Br", "4b", 0.5, 0.5, 0.5]], "relaxed_in": "r²SCAN", "starting_structure": "a calculated one, made by putting other elements into a structure from the Materials Project or the Crystallography Open Database and relaxing it with the learned potential PET-OMat"}, "values": {"electron_mass_mₑ": 3.5, "electron_density_of_states_mass_mₑ": 7.2, "effective_density_of_conduction_states_at_300_K_per_cm3": 4.9e+20, "distance_to_the_next_conduction_band_of_its_spin_eV": 0.0, "hole_mass_mₑ": 1.3, "hole_density_of_states_mass_mₑ": 1.6, "effective_density_of_valence_states_at_300_K_per_cm3": 4.9e+19, "distance_to_the_next_valence_band_of_its_spin_eV": 0.29}, "ground_state": {"method": "r²SCAN", "program": "dft", "energy_above_hull_meV_per_atom": 0, "magnetic_order": "antiferromagnetic"}, "notes_on_the_results": {"notes": ["The gap of these bands, 0.43 eV, is well under HSE06's, 2.46, but HSE06 can overstate the gaps of such compounds, so either may be the nearer.", "The magnetic cell is twice as large as the crystal's primitive cell. That folds the bands, so the next band can be the same one, brought from another wavevector.", "The remaining notes are on the crystal's structure and ground state.", "In its magnetic order, a distortion shifts atoms by up to 0.04 Å, which is averaged out in the structure that is given.", "The ground state's band edges weren't searched for again with spin–orbit coupling, so its gap with that may be too wide.", "Without a U, the gap in r²SCAN of a compound with moments on an open d shell can be several times too narrow."], "on_the_method": {"known_error": "We have no test on magnets or on bands as narrow as its electrons', whose masses depend strongly on the functional, and whose real carriers often hop as small polarons."}}, "run_times": {"this_property": ["r²SCAN single point with band energies, 9 runs (32 atoms, 96 k-points, spin-polarised): from 39 s (bands at 1 k-point) to 6.9 min (bands at 160 k-points) on 16 vCPUs (Intel Xeon), summing to 29 min.", "BoltzTraP2, band interpolation and Boltzmann transport (32 atoms, 14 bands, 266 irreducible k-points): 12 s on 4 vCPUs (AMD EPYC).", "Together these used 7.7 vCPU-hours."]}}